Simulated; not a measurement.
{"formula": "Hg3(PO4)Cl", "space_group": "P2_13", "property": "orbital make-up of the electronic states", "method": {"name": "r²SCAN, with Löwdin's projections of the states", "program": "our DFT code", "known_error": "In our tests on 61 crystals, our DFT code and VASP agreed within 0.05 eV on a centre and 1 point on a share nine times in ten, but another choice of orbitals often changes a share by 10 to 60% of itself, and typically moves a centre by 0.1 eV, or by 0.3 for an early metal's d and 0.7 for a metal's p."}, "notes": ["Our DFT code projects the states on free atoms' orbitals, made orthogonal by Löwdin's method, and our own script averages over energy, so counts and shares are approximate.", "A shell's centre is the mean energy of the middle 80% of its filled states, over all its element's atoms, and its marks are the means around their 10% and 90% points. Its count includes its share of the bonds, so a formally empty shell has one too.", "What a shell has below the lowest energy that is counted, as in the 2s bands of N, O and F, is left out, so its count can be short.", "Energies are from the valence-band top, and states are counted down to −12 eV, or −17 for Hg 5d. A shell may have gaps between its marks, so its centre is a mean and needn't be a level. Weight in a distant band can pull a mark far out, and the centre too.", "The shares of the highest filled and the lowest empty state are means over any states that are degenerate with them. Those within 0.3 eV can differ, since a flatter band nearby can outweigh that state.", "These states are calculated without spin–orbit coupling, which would split Hg 5d.", "The remaining notes are on the crystal's structure and ground state.", "The gap in r²SCAN is typically 20 to 30% too narrow, by our tests."], "caution": "Some of these results are doubtful; see the notes after them.", "structure": {"cell": {"a": 8.348}, "sites": [["Hg", "12b", 0.0506, 0.3966, 0.3524], ["P", "4a", 0.4804, 0.4804, 0.4804], ["O", "4a", 0.375, 0.375, 0.375], ["O", "12b", 0.0942, 0.1212, 0.4107], ["Cl", "4a", 0.734, 0.734, 0.734]], "relaxed_in": "r²SCAN", "starting_structure": "a measured one from the Crystallography Open Database"}, "values": {"filled_shells": {"Hg 5d": {"electrons_per_atom": 9.9, "centre_eV": -5.27, "lower_mark_eV": -6.6, "upper_mark_eV": -3.4}, "P 3p": {"electrons_per_atom": 1.0, "centre_eV": -4.99, "lower_mark_eV": -6.9, "upper_mark_eV": -2.6}, "O 2p": {"electrons_per_atom": 5.1, "centre_eV": -2.95, "lower_mark_eV": -6.7, "upper_mark_eV": -0.6}, "Cl 3p": {"electrons_per_atom": 5.7, "centre_eV": -1.46, "lower_mark_eV": -4.2, "upper_mark_eV": -0.2}}, "shares_within_0.3_eV_of_the_valence_band_top_percent": {"Cl 3p": 45, "O 2p": 20, "Hg 5d": 6, "the rest": 28}, "shares_within_0.3_eV_of_the_conduction_band_bottom_percent": {"O 2p": 9, "Cl 3p": 7, "Hg 5d": 3, "P 3p": 2, "the rest": 80}, "shares_of_the_highest_filled_state_percent": {"Cl 3p": 46, "O 2p": 17, "Hg 5d": 6, "the rest": 30}, "shares_of_the_lowest_empty_state_percent": {"Cl 3p": 7, "O 2p": 6, "Hg 5d": 3, "P 3p": 2, "the rest": 82}}, "ground_state": {"method": "r²SCAN", "program": "our DFT code", "energy_above_hull_meV_per_atom": 6, "magnetic_order": "none"}, "notes_on_the_results": {"notes": ["The rest of the states lies in shells that aren't named, such as most elements' outer s, or in no orbital, as between the atoms. At the conduction-band bottom it is so large that the named shells are a poor description. Most metals' empty p shells aren't projected on, so their neighbours' counts and shares take in part of that weight."]}, "run_times": {"this_property": ["Our DFT code, r²SCAN single point with density of states (36 atoms, 3×3×3 k-mesh, 7×7×7 k-mesh for the density of states): 58 s on 16 vCPUs (AMD EPYC)."]}}